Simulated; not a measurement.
{"material": "amorphous Ge₀.₈Mg₀.₂O₁.₈ on 4H-SiC", "family": "amorphous insulators on GaN and silicon carbide", "design": {"channel": "4H-SiC", "host": "Ge", "guest": "Mg", "share": 0.2, "nitrogen": 0}, "what": "one cell of amorphous Ge₀.₈Mg₀.₂O₁.₈", "formula": "Mg8Ge32O72", "method": "Quenched from the melt with the learned potential PET-MAD, which also gave the vibrations, and relaxed with its cell in r²SCAN (our DFT code). The gap with vibrations is from one snapshot, so its difference from the gap at rest is noisy. A gap is at Γ. It passes over one filled level for every 20 anions, and up to as many empty ones that are spread over fewer than ten atoms. The optical permittivity is from r²SCAN in VASP.", "check_against_measurements": {"summary": "Barriers for holes were compared with 18 photoemission values from three groups, mostly of simple oxides on GaN. A change of insulator within one group's values was 0.63 eV off, against 1.03 eV for predicting no change, but among the metal oxides alone it was hardly better than predicting no change. Barriers for electrons failed the same check (1.6 eV off, no better than no change), and oxynitrides, the interface's own dipole and the other properties are unchecked.", "properties": {"barrier for holes": {"bar": "missed, with an error in a change of 0.63 eV, where 0.5 was allowed and predicting no change gives 1.03", "least_change_taken_as_resolved": "0.65 eV"}}, "failed": {"barrier for electrons": "an error in a change of 1.63 eV, against a bar of 0.50 and 1.60 for predicting no change"}}, "known_limit": "Against 12 measured cases on GaN and SiC, ten of this method's conduction edges were within about 0.8 eV, as often high as low. MgO's was about 3 eV too low, and that of an oxide of Al and Ti 1.5 eV too high. So a change in the barrier for electrons between insulators was no better than predicting none.", "caveats": ["By our own rule, a cell is partly crystallised if its cations' strongest Bragg peak is over half a perfect crystal's. Glassy ones have 0.15 to 0.4 of it, and some lie between.", "The hybrid's gaps of these glasses can miss those of real films by about 2 eV either way. Silica's is 9.9 eV against a measured 8.9 (Afanas'ev and Stesmans, 2000), and MgO's barriers on GaN are 2.3 eV for holes and 0.1 for electrons, against a measured 1.2 and 2.8 (Supardan and colleagues, 2019)."], "quench_ps": 14.7, "partly_crystallised": false, "density_g_cm3": 3.621, "optical_permittivity_zz": 2.648, "gap_ev": {"r2scan": 3.128, "hse06": 4.285, "dielectric_dependent_pbe0": 6.362, "dielectric_dependent_pbe0_with_vibrations": 6.021}, "cations": {"Ge": {"anions_around": 4.25, "median_bond_angstrom": 1.765}, "Mg": {"anions_around": 4.875, "median_bond_angstrom": 2.074}}, "largest_force_left_ev_angstrom": 0.02, "structure_from_learned_potential": {"lattice_angstrom": [[12.033, 0.0, 0.0], [0.0, 12.033, 0.0], [0.0, 0.0, 12.033]], "sites_fractional": [["Mg", 0.9665, 0.3074, 0.7408], ["Ge", 0.7453, 0.3628, 0.7301], ["O", 0.8565, 0.1511, 0.2845], ["Ge", 0.5908, 0.3127, 0.0932], ["O", 0.0067, 0.434, 0.3715], ["O", 0.8776, 0.4431, 0.7652], ["Mg", 0.953, 0.6131, 0.9505], ["Ge", 0.5446, 0.9687, 0.1722], ["Mg", 0.3301, 0.9213, 0.8332], ["O", 0.1191, 0.1048, 0.6928], ["Ge", 0.2878, 0.6139, 0.2345], ["O", 0.5853, 0.0781, 0.2504], ["O", 0.5737, 0.6104, 0.8967], ["O", 0.5539, 0.3779, 0.2225], ["O", 0.4991, 0.2076, 0.05], ["O", 0.1582, 0.4215, 0.5488], ["O", 0.5785, 0.9833, 0.028], ["O", 0.3865, 0.6714, 0.1174], ["O", 0.0823, 0.6412, 0.4533], ["Mg", 0.5129, 0.56, 0.1369], ["O", 0.7124, 0.1104, 0.5236], ["O", 0.8623, 0.8741, 0.8745], ["O", 0.1576, 0.9213, 0.8446], ["Ge", 0.2927, 0.1666, 0.9727], ["O", 0.6571, 0.5991, 0.1816], ["Ge", 0.1185, 0.5032, 0.4337], ["O", 0.1399, 0.9283, 0.541], ["O", 0.253, 0.1251, 0.499], ["O", 0.8205, 0.7067, 0.0322], ["O", 0.0158, 0.1466, 0.1366], ["O", 0.5623, 0.6852, 0.6652], ["Ge", 0.5664, 0.4661, 0.8807], ["Mg", 0.7103, 0.1114, 0.3402], ["Ge", 0.0094, 0.9332, 0.4821], ["O", 0.2464, 0.5193, 0.363], ["O", 0.4158, 0.5413, 0.2756], ["Ge", 0.8374, 0.5735, 0.7034], ["Ge", 0.6123, 0.2115, 0.5408], ["O", 0.4844, 0.4382, 0.7662], ["Ge", 0.9069, 0.9822, 0.9636], ["Ge", 0.1173, 0.8371, 0.9663], ["Mg", 0.5481, 0.4973, 0.6181], ["O", 0.5496, 0.4648, 0.4368], ["O", 0.6377, 0.2563, 0.4026], ["O", 0.9349, 0.8096, 0.4898], ["O", 0.9109, 0.0131, 0.5589], ["Ge", 0.9931, 0.1065, 0.284], ["O", 0.8332, 0.6428, 0.8358], ["O", 0.1167, 0.3644, 0.1753], ["Ge", 0.3579, 0.2211, 0.5081], ["Ge", 0.5253, 0.0961, 0.954], ["O", 0.2618, 0.4818, 0.7595], ["O", 0.8498, 0.5987, 0.4334], ["O", 0.3636, 0.3207, 0.401], ["Ge", 0.9501, 0.6685, 0.514], ["Ge", 0.3961, 0.4654, 0.4023], ["O", 0.382, 0.5093, 0.5486], ["Ge", 0.1402, 0.224, 0.1739], ["Ge", 0.7769, 0.7632, 0.9002], ["O", 0.2703, 0.1962, 0.114], ["Ge", 0.1243, 0.4701, 0.0746], ["O", 0.2671, 0.7564, 0.2664], ["O", 0.959, 0.0711, 0.8565], ["O", 0.3437, 0.2995, 0.635], ["O", 0.0054, 0.4771, 0.0016], ["O", 0.7763, 0.4084, 0.3313], ["O", 0.9689, 0.5944, 0.6377], ["O", 0.5542, 0.1493, 0.8271], ["O", 0.2382, 0.4377, 0.9877], ["O", 0.8934, 0.5662, 0.1993], ["Ge", 0.2802, 0.4345, 0.6267], ["Ge", 0.8848, 0.5039, 0.33], ["O", 0.1184, 0.1801, 0.3136], ["O", 0.4027, 0.9303, 0.1722], ["O", 0.0097, 0.9752, 0.3426], ["O", 0.6816, 0.3789, 0.8628], ["O", 0.7938, 0.6975, 0.6223], ["Ge", 0.6671, 0.7548, 0.5869], ["O", 0.687, 0.8966, 0.621], ["Ge", 0.6958, 0.8232, 0.3338], ["Ge", 0.2187, 0.0324, 0.6093], ["O", 0.6053, 0.31, 0.6448], ["Ge", 0.7718, 0.9797, 0.5395], ["O", 0.6493, 0.8085, 0.8528], ["Ge", 0.7828, 0.6592, 0.1675], ["O", 0.823, 0.2501, 0.6925], ["O", 0.3267, 0.9942, 0.6901], ["O", 0.1698, 0.5817, 0.1567], ["O", 0.7114, 0.4956, 0.6595], ["Ge", 0.3315, 0.8087, 0.1424], ["O", 0.3309, 0.2731, 0.8748], ["O", 0.022, 0.9233, 0.0352], ["Ge", 0.2207, 0.3785, 0.8573], ["O", 0.3785, 0.0524, 0.9416], ["O", 0.7272, 0.2856, 0.0965], ["O", 0.5319, 0.4334, 0.0207], ["O", 0.8085, 0.7656, 0.265], ["Mg", 0.4666, 0.2688, 0.7595], ["O", 0.6006, 0.8435, 0.2276], ["O", 0.2497, 0.8506, 0.0295], ["Ge", 0.5355, 0.7252, 0.8122], ["O", 0.7461, 0.948, 0.395], ["O", 0.6351, 0.7469, 0.4445], ["Ge", 0.0991, 0.058, 0.8281], ["O", 0.1577, 0.1321, 0.9377], ["O", 0.8134, 0.0451, 0.0455], ["O", 0.4811, 0.1492, 0.5356], ["Mg", 0.8425, 0.182, 0.1169], ["O", 0.0763, 0.7083, 0.9338], ["O", 0.4134, 0.7872, 0.8317], ["Ge", 0.635, 0.3897, 0.3421], ["O", 0.1062, 0.3175, 0.8054]]}, "structure_after_r2scan": {"lattice_angstrom": [[11.975, -0.266, -0.372], [-0.266, 12.143, 0.361], [-0.372, 0.361, 11.603]], "sites_fractional": [["Mg", 0.9323, 0.2686, 0.7714], ["Ge", 0.7229, 0.3774, 0.7444], ["O", 0.8514, 0.147, 0.2808], ["Ge", 0.5705, 0.2993, 0.1119], ["O", 0.007, 0.4484, 0.3202], ["O", 0.8687, 0.4228, 0.7782], ["Mg", 0.9549, 0.6198, 0.0138], ["Ge", 0.5373, 0.9756, 0.197], ["Mg", 0.3196, 0.9169, 0.8453], ["O", 0.1477, 0.1168, 0.6632], ["Ge", 0.2922, 0.6145, 0.2125], ["O", 0.5786, 0.0861, 0.2732], ["O", 0.5399, 0.6056, 0.9212], ["O", 0.5473, 0.3371, 0.2515], ["O", 0.4748, 0.1974, 0.0513], ["O", 0.1605, 0.3867, 0.5088], ["O", 0.5886, 0.9921, 0.0543], ["O", 0.385, 0.6954, 0.1035], ["O", 0.0993, 0.6151, 0.4674], ["Mg", 0.5083, 0.5903, 0.1], ["O", 0.7326, 0.1071, 0.5398], ["O", 0.8599, 0.8935, 0.8306], ["O", 0.1389, 0.9396, 0.8215], ["Ge", 0.3094, 0.158, 0.9888], ["O", 0.651, 0.6324, 0.1604], ["Ge", 0.1243, 0.4916, 0.4055], ["O", 0.1492, 0.9218, 0.5407], ["O", 0.2945, 0.1023, 0.4785], ["O", 0.8266, 0.7645, 0.0268], ["O", 0.0129, 0.1485, 0.1374], ["O", 0.5498, 0.6817, 0.6773], ["Ge", 0.5496, 0.4651, 0.8943], ["Mg", 0.7131, 0.1232, 0.3614], ["Ge", 0.0105, 0.9181, 0.4926], ["O", 0.2528, 0.5212, 0.3425], ["O", 0.4197, 0.5355, 0.2471], ["Ge", 0.8436, 0.5715, 0.7358], ["Ge", 0.6586, 0.2234, 0.5804], ["O", 0.4715, 0.4406, 0.7691], ["Ge", 0.9009, 0.0017, 0.923], ["Ge", 0.0987, 0.8591, 0.9495], ["Mg", 0.5419, 0.502, 0.6175], ["O", 0.5582, 0.4691, 0.4304], ["O", 0.6996, 0.2836, 0.4418], ["O", 0.948, 0.7861, 0.4946], ["O", 0.922, 0.9831, 0.5829], ["Ge", 0.9868, 0.1028, 0.2883], ["O", 0.8384, 0.6234, 0.877], ["O", 0.1531, 0.3535, 0.1792], ["Ge", 0.3903, 0.21, 0.4983], ["Ge", 0.53, 0.0939, 0.9605], ["O", 0.2442, 0.4503, 0.7281], ["O", 0.8633, 0.5808, 0.4328], ["O", 0.3685, 0.3154, 0.3883], ["Ge", 0.9707, 0.6474, 0.517], ["Ge", 0.4061, 0.4578, 0.3821], ["O", 0.3843, 0.4939, 0.5319], ["Ge", 0.1482, 0.2114, 0.1839], ["Ge", 0.7942, 0.7663, 0.8715], ["O", 0.2742, 0.173, 0.1331], ["Ge", 0.1264, 0.4518, 0.0648], ["O", 0.2591, 0.7485, 0.2524], ["O", 0.9632, 0.1005, 0.8171], ["O", 0.3513, 0.279, 0.6239], ["O", 0.9918, 0.4666, 0.0172], ["O", 0.7623, 0.438, 0.2785], ["O", 0.9647, 0.5939, 0.6584], ["O", 0.5654, 0.162, 0.8361], ["O", 0.2213, 0.4238, 0.9626], ["O", 0.8902, 0.6105, 0.1798], ["Ge", 0.2811, 0.4053, 0.5994], ["Ge", 0.8824, 0.52, 0.3034], ["O", 0.1166, 0.1706, 0.329], ["O", 0.3929, 0.9419, 0.1755], ["O", 0.9928, 0.9682, 0.3481], ["O", 0.6731, 0.3961, 0.8819], ["O", 0.7917, 0.7188, 0.6944], ["Ge", 0.6671, 0.754, 0.6171], ["O", 0.6738, 0.8973, 0.6313], ["Ge", 0.6971, 0.8234, 0.3538], ["Ge", 0.2385, 0.0273, 0.6001], ["O", 0.5939, 0.3328, 0.6521], ["Ge", 0.7769, 0.9739, 0.5597], ["O", 0.6522, 0.7959, 0.8574], ["Ge", 0.7739, 0.7031, 0.1527], ["O", 0.7741, 0.2519, 0.6931], ["O", 0.3419, 0.9875, 0.6959], ["O", 0.1784, 0.576, 0.1211], ["O", 0.7107, 0.5153, 0.6701], ["Ge", 0.3233, 0.8211, 0.1344], ["O", 0.3296, 0.2651, 0.8725], ["O", 0.0114, 0.9471, 0.014], ["Ge", 0.2107, 0.3514, 0.8392], ["O", 0.3839, 0.0467, 0.9405], ["O", 0.7007, 0.2603, 0.0971], ["O", 0.5181, 0.4247, 0.0383], ["O", 0.8025, 0.7868, 0.2698], ["Mg", 0.4638, 0.2706, 0.7615], ["O", 0.58, 0.8474, 0.262], ["O", 0.2407, 0.8657, 0.0115], ["Ge", 0.5255, 0.7255, 0.824], ["O", 0.75, 0.948, 0.4105], ["O", 0.6622, 0.729, 0.4696], ["Ge", 0.11, 0.0888, 0.8053], ["O", 0.1709, 0.1207, 0.9411], ["O", 0.8103, 0.0766, 0.9867], ["O", 0.523, 0.1623, 0.5369], ["Mg", 0.8294, 0.1759, 0.107], ["O", 0.0493, 0.7287, 0.9376], ["O", 0.4105, 0.7904, 0.8459], ["Ge", 0.6458, 0.3916, 0.3516], ["O", 0.0919, 0.2778, 0.7946]]}, "run_times": ["r²SCAN and HSE06 on the channel's crystal in our DFT code (8 atoms): 8 s on 16 vCPUs (Intel Xeon).", "melt, quench and vibrations of the glass with PET-MAD, 6 runs (112 atoms): 919 to 2,977 s each on 4 vCPUs (AMD EPYC, Intel Xeon).", "r²SCAN relaxation of the glass in our DFT code, 6 runs (112 atoms): 230 to 579 s each on 16 vCPUs (AMD EPYC, Intel Xeon).", "levels of the glass in our DFT code, once with HSE06 and twice with dielectric-dependent PBE0, 6 runs (112 atoms): 541 to 1,096 s each on 16 vCPUs (Intel Xeon).", "melt and quench of the insulator on the channel with PET-MAD, 10 runs (292 atoms): 1,244 to 2,317 s each on 16 vCPUs (AMD EPYC).", "r²SCAN relaxation of the stack in our DFT code, 10 runs (388 atoms): 283 to 637 s each on 16 vCPUs (AMD EPYC, Intel Xeon)."]}